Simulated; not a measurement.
{"material": "amorphous SiO₂/largely crystalline HfO₂ with an oxide layer of 75% Yb and 25% Mg", "family": "dipole layers between amorphous silica and largely crystalline hafnia", "design": {"dopant": "Mg", "codopant": "Yb", "share": 75}, "added_cations_1e14_per_cm2": {"Mg": 1.81, "Yb": 5.44}, "method": "Learned potentials made this structure. NEP89 quenched the two films, and PET-MAD relaxed them, and then, with every mass set to 25 u, melted the middle of the stack at 5000 K, held it at 3200 K for 4.5 ps, cooled it to 1400 K in 9 ps and then to 100 K, and relaxed it. r²SCAN in VASP at 420 eV (PAW, Γ point, dipole correction) then relaxed it for up to 12 steps, towards 0.12 eV/Å. Atoms tagged 0 stayed where the potentials put them, and those tagged 2 moved as one body. A threshold shift is the vacuum step of a blank, which is the same stack with a layer of HfO₂, less this stack's. The learned potential is poor for open 4f shells, so it melted Lu in place of Yb, and only the DFT relaxation tells the two apart. There Yb is trivalent, with its 4f electrons held in the core, so their levels are left out of the gap. Our DFT code has no PAW file of Eu, Gd or Yb with 4f in the core, so VASP calculated these cells. The undoped ones are our DFT code's.", "check_against_measurements": "This method missed its check: for six elements, differences between mean shifts were 0.32 V off, where 0.25 was allowed and predicting no change gives 0.44. That supports a large change's direction, and not its size. The other quantities are unchecked. No measured shift was compared for Yb.", "limits": "There is no silicon channel, gate metal or fixed charge, and the layer was put at the interface by hand. The potentials have no explicit long-range electrostatics. PET-MAD's energies favour large dipoles more than r²SCAN's do, so it probably exaggerates differences between layers. The slab's free faces can set its gap. The melt's height is fixed by an assumed volume for each oxide, which the added thickness mostly repeats.", "note": "This is one small glass. Its step scatters from glass to glass by 0.6 to 1.2 V, depending on the layer, so only the mean of many is a prediction. A state's shares are of its weight inside VASP's PAW spheres, and another division would give other shares.", "zero_of_the_shifts": "The blank only adds HfO₂ to HfO₂, which should shift nothing, yet its vacuum step lies 0.26 ± 0.05 V from that of the stack with no layer, for an unknown cause. So the zero of these shifts is unsure by about that much, and those from the blank were mostly more negative than the measured ones.", "threshold_shift_of_all_cells_V": {"mean": -0.277, "standard_error": 0.067, "cells": 126, "mean_from_the_stack_with_no_layer": -0.003}, "r2SCAN": {"vacuum_step_hafnia_less_silica_eV": -2.67, "slab_gap_eV": 3.59, "highest_filled_state_shares": {"O": 0.93, "Si": 0.01, "Hf": 0.0, "Mg": 0.0, "Yb": 0.06}, "lowest_empty_state_shares": {"O": 0.15, "Si": 0.0, "Hf": 0.85, "Mg": 0.0, "Yb": 0.0}, "threshold_shift_V": 1.025, "largest_force_left_eV_per_angstrom": 0.115, "dopants": {"Mg": {"effective_coordination_number": 4.15, "oxygen_bond_angstrom": 2.022, "share_of_its_oxygens_on_Si": 0.67, "share_of_its_oxygens_on_Hf": 0.33}, "Yb": {"effective_coordination_number": 4.86, "oxygen_bond_angstrom": 2.177, "share_of_its_oxygens_on_Si": 0.48, "share_of_its_oxygens_on_Hf": 0.52}}, "Si_O_Si_bridges": 41, "oxygens_on_one_Si": 14, "O_O_bonds": 0}, "structure_from_the_learned_potentials": {"cell_angstrom": [10.5, 10.5, 29.0], "elements": "O O O O O O Si Si Si O O O Si O Si Si Si Si O O O O O Si O O O Si O O Si O O O Si O O O Si O O Si O O O O O Si Si O Si O O O O O Si O O Si O Si O Si Si Si O O Si O O O O Hf Hf O Hf Hf O O Hf O O O Hf O O O O O O O Hf O Hf O O O O O Hf Hf O O O Hf Hf Hf O Hf O Hf O O O Hf O Hf O O O O O Hf O O O O O Hf O O Hf O Hf O O O Hf O O Hf Hf O O Mg Yb O Yb Yb O O O O Yb Yb O Mg Yb O O O O", "tags": "1100110000001101000110000111010110110110110000010000101110000101010101111222211212222121212221212122212221121111211212122121111222121111111122121111111111111111111", "positions_angstrom": [[10.226, 6.674, 17.171], [3.617, 5.018, 10.764], [2.245, 6.961, 6.093], [9.739, 0.756, 5.307], [10.096, 1.158, 10.548], [5.937, 10.271, 10.651], [4.377, 3.445, 6.875], [8.325, 4.834, 6.655], [2.793, 5.748, 7.022], [3.972, 4.904, 6.242], [1.731, 2.239, 8.945], [9.006, 8.667, 5.634], [6.023, 7.7, 14.003], [3.051, 7.998, 13.371], [6.05, 4.673, 8.883], [3.403, 1.009, 11.1], [5.438, 9.182, 6.711], [8.047, 7.608, 6.432], [8.058, 1.578, 7.077], [0.313, 5.399, 12.603], [3.777, 7.7, 10.762], [2.16, 9.079, 7.844], [0.265, 2.458, 6.883], [9.608, 6.411, 8.666], [4.755, 3.789, 8.435], [6.923, 3.839, 9.952], [3.582, 10.192, 12.043], [10.261, 10.164, 11.23], [3.973, 8.956, 6.036], [8.46, 4.454, 11.964], [6.451, 1.424, 6.955], [7.302, 2.121, 12.068], [3.393, 3.956, 13.219], [10.213, 9.863, 7.514], [9.904, 4.899, 11.38], [0.233, 3.67, 10.65], [1.187, 9.284, 5.436], [5.592, 6.098, 9.499], [4.235, 3.912, 11.83], [9.506, 5.06, 7.768], [9.578, 6.019, 10.228], [0.188, 8.114, 16.544], [5.422, 9.258, 8.354], [1.712, 4.614, 7.493], [3.032, 2.526, 6.761], [6.487, 8.022, 6.305], [5.645, 2.652, 6.243], [4.018, 6.367, 9.853], [9.346, 2.083, 6.217], [3.34, 6.514, 8.334], [2.411, 8.58, 6.308], [6.914, 4.845, 7.502], [5.894, 0.662, 16.341], [8.411, 7.38, 8.04], [0.608, 9.385, 10.048], [8.823, 9.44, 11.482], [0.828, 2.208, 10.331], [0.404, 7.352, 8.437], [8.251, 6.157, 5.718], [1.647, 2.975, 7.516], [6.047, 0.08, 6.151], [3.92, 8.583, 12.165], [5.942, 1.275, 8.488], [7.133, 3.612, 11.56], [10.173, 9.781, 5.893], [5.24, 0.062, 9.286], [8.738, 3.546, 5.733], [3.694, 0.497, 9.592], [0.667, 8.96, 8.458], [5.777, 4.288, 12.24], [1.92, 1.623, 11.386], [5.536, 8.485, 12.627], [5.48, 6.853, 19.642], [2.022, 4.408, 22.161], [9.019, 4.402, 22.167], [0.27, 0.267, 21.869], [0.275, 6.992, 23.262], [7.226, 7.942, 19.471], [5.557, 9.38, 19.9], [7.273, 5.517, 21.882], [9.072, 0.277, 18.448], [7.273, 0.268, 21.876], [5.524, 5.848, 23.693], [0.254, 2.988, 21.678], [3.771, 1.739, 23.262], [0.207, 4.24, 18.01], [2.02, 0.599, 23.679], [3.676, 4.224, 18.077], [5.519, 3.036, 23.647], [1.964, 9.395, 19.897], [2.03, 8.292, 23.625], [3.789, 8.241, 21.674], [0.266, 1.74, 23.261], [7.64, 3.848, 17.915], [3.78, 6.994, 23.262], [9.009, 0.882, 16.434], [9.026, 8.289, 23.639], [1.78, 7.975, 16.476], [2.026, 5.852, 23.685], [2.014, 3.038, 23.628], [5.525, 9.653, 22.158], [0.332, 8.042, 19.659], [9.022, 0.594, 23.687], [3.774, 0.268, 21.867], [5.53, 8.29, 23.637], [7.264, 2.77, 19.642], [5.354, 0.256, 18.297], [5.525, 4.403, 22.17], [3.824, 9.343, 17.892], [3.834, 2.929, 19.542], [9.836, 8.741, 15.353], [5.506, 5.279, 17.944], [5.516, 0.593, 23.685], [7.259, 1.312, 18.247], [9.106, 6.888, 19.677], [7.269, 1.74, 23.269], [0.58, 1.198, 18.587], [9.021, 9.653, 22.16], [4.076, 6.691, 17.523], [9.028, 5.846, 23.691], [3.779, 2.989, 21.681], [0.274, 2.533, 14.387], [3.777, 5.516, 21.877], [2.004, 10.45, 17.791], [5.461, 1.67, 19.795], [5.601, 4.183, 19.836], [3.446, 1.332, 18.302], [9.012, 3.037, 23.645], [7.267, 2.986, 21.684], [2.023, 9.657, 22.154], [9.086, 9.416, 20.038], [0.271, 5.514, 21.876], [3.801, 7.931, 19.361], [0.258, 10.158, 12.825], [0.19, 2.939, 19.561], [9.007, 4.227, 20.044], [9.022, 1.708, 19.89], [8.328, 0.062, 14.087], [8.99, 5.404, 18.295], [5.493, 8.639, 15.265], [0.269, 8.239, 21.676], [7.277, 6.993, 23.269], [10.346, 0.691, 14.726], [7.279, 8.238, 21.679], [0.056, 9.168, 17.882], [9.246, 8.738, 13.39], [2.045, 5.539, 17.517], [4.318, 2.345, 11.363], [1.407, 4.252, 13.925], [7.132, 2.358, 16.33], [1.952, 6.856, 19.317], [5.7, 4.071, 16.227], [2.564, 5.346, 15.43], [1.4, 0.264, 15.972], [7.177, 0.094, 12.171], [7.42, 9.524, 15.745], [1.999, 3.705, 20.081], [4.494, 4.636, 14.755], [3.545, 7.561, 15.35], [5.209, 6.35, 14.314], [7.265, 6.465, 17.904], [7.618, 7.86, 14.071], [7.466, 9.286, 17.951]]}, "structure_after_r2SCAN": {"cell_angstrom": [10.5, 10.5, 29.0], "elements": "O O O O O O Si Si Si O O O Si O Si Si Si Si O O O O O Si O O O Si O O Si O O O Si O O O Si O O Si O O O O O Si Si O Si O O O O O Si O O Si O Si O Si Si Si O O Si O O O O Hf Hf O Hf Hf O O Hf O O O Hf O O O O O O O Hf O Hf O O O O O Hf Hf O O O Hf Hf Hf O Hf O Hf O O O Hf O Hf O O O O O Hf O O O O O Hf O O Hf O Hf O O O Hf O O Hf Hf O O Mg Yb O Yb Yb O O O O Yb Yb O Mg Yb O O O O", "tags": "1100110000001101000110000111010110110110110000010000101110000101010101111222211212222121212221212122212221121111211212122121111222121111111122121111111111111111111", "positions_angstrom": [[10.398, 6.726, 16.891], [3.622, 5.067, 10.734], [2.245, 6.961, 6.093], [9.739, 0.756, 5.307], [10.106, 1.222, 10.503], [5.905, 10.325, 10.633], [4.377, 3.445, 6.875], [8.325, 4.834, 6.655], [2.793, 5.748, 7.022], [3.972, 4.904, 6.242], [1.731, 2.239, 8.945], [9.006, 8.667, 5.634], [6.148, 7.715, 13.848], [3.143, 8.035, 13.279], [6.05, 4.673, 8.883], [3.424, 1.042, 11.05], [5.438, 9.182, 6.711], [8.047, 7.608, 6.432], [8.058, 1.578, 7.077], [0.254, 5.547, 12.613], [3.823, 7.765, 10.688], [2.16, 9.079, 7.844], [0.265, 2.458, 6.883], [9.608, 6.411, 8.666], [4.755, 3.789, 8.435], [6.931, 3.835, 9.951], [3.632, 10.248, 12.018], [10.295, 10.219, 11.14], [3.973, 8.956, 6.036], [8.465, 4.442, 11.979], [6.451, 1.424, 6.955], [7.265, 2.136, 12.108], [3.399, 3.94, 13.13], [10.213, 9.863, 7.514], [9.894, 4.943, 11.394], [0.299, 3.725, 10.734], [1.187, 9.284, 5.436], [5.616, 6.104, 9.5], [4.242, 3.929, 11.745], [9.506, 5.06, 7.768], [9.55, 6.026, 10.226], [0.342, 8.189, 16.31], [5.422, 9.258, 8.354], [1.712, 4.614, 7.493], [3.032, 2.526, 6.761], [6.487, 8.022, 6.305], [5.645, 2.652, 6.243], [4.042, 6.408, 9.82], [9.346, 2.083, 6.217], [3.34, 6.514, 8.334], [2.411, 8.58, 6.308], [6.914, 4.845, 7.502], [6.076, 0.713, 16.077], [8.411, 7.38, 8.04], [0.668, 9.428, 10.018], [8.873, 9.467, 11.378], [0.854, 2.26, 10.335], [0.404, 7.352, 8.437], [8.251, 6.157, 5.718], [1.647, 2.975, 7.516], [6.047, 0.08, 6.151], [3.996, 8.644, 12.076], [5.942, 1.275, 8.488], [7.132, 3.617, 11.554], [10.173, 9.781, 5.893], [5.215, 0.069, 9.256], [8.738, 3.546, 5.733], [3.663, 0.49, 9.547], [0.667, 8.96, 8.458], [5.772, 4.301, 12.228], [1.946, 1.655, 11.379], [5.625, 8.526, 12.508], [5.653, 6.939, 19.376], [2.191, 4.47, 21.833], [9.188, 4.464, 21.84], [0.439, 0.328, 21.542], [0.444, 7.053, 22.935], [7.399, 7.993, 19.183], [5.733, 9.46, 19.607], [7.442, 5.579, 21.555], [9.232, 0.344, 18.18], [7.442, 0.33, 21.549], [5.693, 5.91, 23.366], [0.423, 3.05, 21.351], [3.94, 1.8, 22.934], [0.369, 4.291, 17.718], [2.189, 0.66, 23.352], [3.852, 4.269, 17.789], [5.688, 3.098, 23.319], [2.127, 9.459, 19.595], [2.199, 8.353, 23.298], [3.958, 8.302, 21.346], [0.435, 1.802, 22.934], [7.874, 3.873, 17.593], [3.949, 7.055, 22.934], [9.189, 0.964, 16.22], [9.195, 8.35, 23.312], [1.943, 8.113, 16.315], [2.195, 5.913, 23.358], [2.183, 3.1, 23.301], [5.694, 9.715, 21.83], [0.491, 8.098, 19.36], [9.191, 0.655, 23.359], [3.944, 0.33, 21.54], [5.699, 8.352, 23.309], [7.44, 2.838, 19.318], [5.509, 0.328, 18.01], [5.694, 4.464, 21.842], [4.004, 9.406, 17.61], [3.997, 2.976, 19.232], [9.98, 8.807, 15.127], [5.658, 5.339, 17.673], [5.686, 0.655, 23.357], [7.419, 1.354, 17.976], [9.282, 6.951, 19.363], [7.438, 1.801, 22.942], [0.761, 1.245, 18.336], [9.19, 9.714, 21.832], [4.218, 6.741, 17.316], [9.197, 5.908, 23.363], [3.948, 3.051, 21.353], [0.321, 2.61, 14.215], [3.946, 5.577, 21.55], [2.168, 10.489, 17.519], [5.63, 1.76, 19.48], [5.778, 4.252, 19.526], [3.604, 1.375, 18.032], [9.182, 3.098, 23.317], [7.436, 3.048, 21.356], [2.192, 9.719, 21.826], [9.255, 9.478, 19.761], [0.44, 5.576, 21.549], [3.972, 7.997, 19.076], [0.34, 10.197, 12.707], [0.356, 2.986, 19.252], [9.173, 4.3, 19.738], [9.186, 1.792, 19.59], [8.442, 0.135, 13.941], [9.155, 5.457, 17.992], [5.651, 8.662, 15.118], [0.438, 8.301, 21.349], [7.446, 7.055, 22.941], [10.47, 0.749, 14.523], [7.448, 8.299, 21.351], [0.175, 9.241, 17.631], [9.385, 8.714, 13.212], [2.199, 5.556, 17.339], [4.34, 2.388, 11.237], [1.448, 4.348, 13.806], [7.33, 2.392, 16.022], [2.117, 6.926, 19.079], [5.861, 4.114, 16.01], [2.683, 5.432, 15.271], [1.536, 0.346, 15.737], [7.206, 0.084, 12.102], [7.569, 9.549, 15.533], [2.164, 3.782, 19.756], [4.607, 4.654, 14.552], [3.694, 7.607, 15.222], [5.333, 6.376, 14.179], [7.418, 6.493, 17.647], [7.746, 7.883, 13.899], [7.658, 9.334, 17.694]]}, "run_times": ["melt and quench of 2 cells with the learned potential PET-MAD, 64 runs (163 atoms): 2,110 to 5,695 s each on 4 vCPUs (AMD EPYC, Intel Xeon).", "r²SCAN relaxation in VASP, 128 runs (163 atoms): 940 to 15,876 s each on 16 vCPUs (AMD EPYC, Intel Xeon).", "HSE06 single point in VASP, 4 runs (163 atoms): 1,570 to 2,206 s each on 16 vCPUs (AMD EPYC)."]}